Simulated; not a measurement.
{"formula": "Pd3Pt7", "space_group": "C2/m", "property": "electric field gradients and quadrupole couplings", "method": {"name": "r²SCAN", "program": "our DFT code", "known_error": "These runs use our DFT code's usual PAW data, as the ground state did."}, "notes": ["The gradients are for atoms at rest. Vzz is the tensor's principal value of largest size. A coupling is the size of eQVzz/h, for the isotope's tabulated quadrupole moment Q (Stone, IAEA, INDC(NDS)-0833, 2021). A site's number counts its element's sites in the structure's order.", "Spin–orbit coupling is left out, which can move the gradients at and beside Pt. In our tests it moved some heavy elements' by next to nothing, and Bi's in Bi₂Se₃ by over half.", "The gradients are those of the magnetic state, whose order, uneven filling of the orbitals or slight distortion can give a site a gradient or an asymmetry that the structure's symmetry forbids. Where it makes a site's atoms differ, the largest is given. An NQR line leaves out the hyperfine field of that order, which would split it."], "caution": "Some of these results are doubtful; see the notes after them.", "structure": {"cell": {"a": 14.148, "b": 3.927, "c": 5.56, "beta": 101.32}, "sites": [["Pd", "2a", 0, 0, 0], ["Pd", "4i", 0.2012, 0, 0.5998], ["Pt", "2c", 0, 0, 0.5], ["Pt", "4i", 0.1998, 0, 0.0979], ["Pt", "4i", 0.4003, 0, 0.2023], ["Pt", "4i", 0.4001, 0, 0.7016]], "relaxed_in": "r²SCAN", "starting_structure": "a calculated one from the Alexandria database"}, "values": {"sites": {"Pd1": {"Vzz_1e21_V_per_m2": 0.87, "asymmetry": 0.95, "isotope": "105Pd", "quadrupole_coupling_size_MHz": 13.9, "highest_NQR_line_MHz": 3.71}, "Pd2": {"Vzz_1e21_V_per_m2": 0.77, "asymmetry": 0.56, "isotope": "105Pd", "quadrupole_coupling_size_MHz": 12.3, "highest_NQR_line_MHz": 3.49}, "Pt1": {"Vzz_1e21_V_per_m2": -1.8, "asymmetry": 0.72, "Vzz_axis": "at 72° to its shortest bond (to Pt)"}, "Pt2": {"Vzz_1e21_V_per_m2": -1.02, "asymmetry": 0.02, "Vzz_axis": "towards a neighbouring Pd"}, "Pt3": {"Vzz_1e21_V_per_m2": 2.32, "asymmetry": 0.23, "Vzz_axis": "at 46° to its shortest bond (to Pt)"}, "Pt4": {"Vzz_1e21_V_per_m2": 1.84, "asymmetry": 0.01, "Vzz_axis": "at 60° to its shortest bond (to Pd)"}}}, "ground_state": {"method": "r²SCAN", "program": "our DFT code", "energy_above_hull_meV_per_atom": 4, "magnetic_order": "ferromagnetic", "kind_of_order_is_decided_in_this_method": false}, "notes_on_the_results": {"notes": ["By Löwdin's projections in our DFT code, Pt1's d orbitals hold 8.94 electrons, and dxy + dx²−y² − (dxz + dyz)/2 − dz² is −0.05, with z along the axis of Vzz; Pt3's d orbitals hold 8.94 electrons, and dxy + dx²−y² − (dxz + dyz)/2 − dz² is +0.07, with z along the axis of Vzz; Pt4's d orbitals hold 8.94 electrons, and dxy + dx²−y² − (dxz + dyz)/2 − dz² is +0.06, with z along the axis of Vzz. These counts move charge from anions to cations, so they compare only between sites with like neighbours, and to about 0.03 electron. A positive imbalance makes Vzz more positive, but uneven p orbitals, which aren't counted, often outweigh it.", "The gradient at Pd1, Pd2, Pt1, Pt2, Pt3 and Pt4 is what is left of large parts that cancel. In our repeats of gradients over 0.3 × 10²¹ V/m² that passed our other checks, our DFT code's and VASP's sizes differed by over a quarter at 3 of 36 sites of Pd.", "At Pd1 and Pd2, a coarser mesh of k-points may change the gradient by up to a quarter, or by 0.04 × 10²¹ V/m² where it is small.", "We haven't compared a gradient at Pt1, Pt2, Pt3 and Pt4 with measurement, so the known error doesn't cover it.", "Where the asymmetry is near 1, Vzz's sign and axis say little.", "The remaining notes are on the crystal's structure and ground state.", "The magnetic order is undecided, since the lowest states are too close to rank with confidence. DFT often gives a metal weak moments that the real one lacks, so this one's may not be real.", "The moments vanish in a run with spin–orbit coupling, so the magnetic order that is given may exist only without it."]}, "run_times": {"this_property": ["Our DFT code, r²SCAN single point with electric field gradients (10 atoms, 2,880 k-points, spin-polarised): 6.4 min on 16 vCPUs (Intel Xeon).", "Our DFT code, r²SCAN single point with electric field gradients on a coarser k-mesh as a check (10 atoms, 1,440 k-points, spin-polarised): 3.2 min on 16 vCPUs (Intel Xeon).", "Our DFT code, r²SCAN single point (10 atoms, 648 k-points, spin-polarised): 36 s on 16 vCPUs (AMD EPYC).", "Together these used 2.7 vCPU-hours."]}}